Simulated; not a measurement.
{"formula": "Sr3Pd4Ge4", "space_group": "Immm", "property": "Bader charges", "method": {"name": "r²SCAN, with Bader's analysis of the density", "program": "our DFT code", "known_error": "In our tests on over 100 crystals, our DFT code's and VASP's mean charges of an element differed by 0.01 e in the median, and by about 0.3 e at most, in perchlorates, where our DFT code's match a calculation with all the electrons."}, "notes": ["Sites are numbered by element in the order of the structure's list, and are given only where an element's atoms differ by 0.05 e or more.", "A Bader charge is not an oxidation state: in a salt it's usually smaller, and in an alloy it also counts how the atoms share the space.", "Our own script averages the atoms' charges, and gives any maximum of the density on a bond between two like atoms of a non-metal or metalloid to those atoms.", "Electrons between the atoms, as in an electride, count as an atom's unless the density has a maximum there."], "values": {"mean_charges_e": {"Sr": 1.42, "Pd": -0.74, "Ge": -0.32}, "charges_of_unlike_sites_e": {"Pd1": -0.6, "Pd2": -0.89, "Ge1": -0.61, "Ge2": -0.03}, "mean_basin_volumes_Å3": {"Sr": 18.9, "Pd": 23.9, "Ge": 22.5}}, "structure": {"cell": {"a": 4.376, "b": 4.457, "c": 24.86}, "sites": [["Sr", "2a", 0, 0, 0], ["Sr", "4j", 0.5, 0, 0.1464], ["Pd", "4i", 0, 0, 0.2485], ["Pd", "4j", 0.5, 0, 0.4004], ["Ge", "4i", 0, 0, 0.4508], ["Ge", "4j", 0.5, 0, 0.2993]], "relaxed_in": "r²SCAN", "starting_structure": "a calculated one from the Open Quantum Materials Database"}, "ground_state": {"method": "r²SCAN", "program": "our DFT code", "energy_above_hull_meV_per_atom": 0, "magnetic_order": "none"}, "run_times": {"this_property": ["Our DFT code, r²SCAN single point with Bader charges (11 atoms, 400 k-points): 17 s on 16 vCPUs (AMD EPYC)."]}}